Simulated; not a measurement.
{"material": "TaRu on Ge(110)", "family": "metallic compounds on silicon and germanium", "design": {"semiconductor": "Ge", "face": "(110)", "contact": "TaRu"}, "name": "TaRu on Ge(110)", "semiconductor": "Ge", "semiconductor_face": "(110)", "contact": "TaRu", "contact_structure": "relaxed from COD 1523017", "contact_space_group": "P4/mmm", "spin": "none, so any magnetic order is left out", "terminating_element": null, "segregated_element": null, "method": "Periodic cells of alternating semiconductor and contact, each with two interfaces and its own orientation of the contact, which takes the strain. The learned potential PET-MAD chose each cell's endings and arrangement. Our DFT code then relaxed all but the semiconductor's middle in r²SCAN (PAW, 480 eV). A barrier joins r²SCAN's Fermi level to the bulk's HSE06 band edges through the electrostatic potential in that middle, with spin–orbit coupling in the valence edge. It and the interface energy are means of the cell's two interfaces. The interface energy is against the bulk semiconductor and the strained contact, whose strain energy is the learned potential's, at the chemical potentials given, which are in the middle of any range that is left free, and against the pure element for any added atoms. That with no reservoir has each cell at the potentials that favour it least, of those that the two crystals allow. A relaxation has settled once its forces are under 0.12 eV/Å and the next step promises under 0.03 eV, or once they are under 0.35 eV/Å and two steps have gained under 0.03 eV.", "check_against_measurements": {"summary": "This method failed its comparison with measurements on such contacts. Against published barriers of 12 compound contacts on Si and Ge, half of them sputtered nitrides and most with one reading, it was 0.30 eV off (root mean square). The difference between two contacts was 0.36 eV off, which is worse than the 0.26 eV of predicting none, and had the right sign in only 7 of 18 pairs that differ by 0.2 eV or more. Three of the nitrides, including the worst miss, had an amorphous layer at the interface, which the calculation lacks, but it fails without them too. SiGe and interface energies are unchecked. So these values are this method's, and aren't known to be a real contact's.", "properties": {}}, "known_limit": "In the comparison with measurements, six of the seven contacts on Ge whose electron barriers were calculated under 0.35 eV measure 0.49 to 0.60 eV. So a low calculated electron barrier on Ge, or a high one for holes, is probably not a real contact's.", "notes": ["every interface is clean and at 0 K; the search lets the outer 3 to 4 Å of each crystal mix, which for a reactive metal can take up most or all of the contact, as that may be only 11 Å thick", "the search is short and can miss the lowest arrangement, and the barriers have no image lowering or band bending", "the k-mesh is shifted to leave out the zone's centre, so states at a band's very edge aren't sampled; a negative barrier means that the Fermi level lies in the band, and its size is rough", "VASP supplied the band edges' small steps from the k-mesh to the true extrema, and the spin–orbit shift"], "caution": "Some of these results are doubtful; see the notes after them.", "electron_barrier_eV": 0.59, "hole_barrier_eV": 0.06, "hse06_band_gap_eV": 0.65, "interface_energy_J_per_m2": 0.3, "interface_energy_with_no_reservoir_J_per_m2": 0.58, "values_are": "means over the cells", "cells_without_a_result": 0, "barrier_standard_error_eV": 0.1, "barrier_standard_error_is": "from the 0.14 eV by which such a contact's cells usually scatter", "chemical_potentials_against_the_elements_eV": {"Ge": 0.0, "Ta": -0.35, "Ru": -0.35}, "cells": [{"contact_face": "(100)", "contact_strains_percent": [1.4, -3.2], "area_angstrom2": 91.1, "formula": "Ge104Ru45Ta36", "electron_barrier_eV": 0.64, "hole_barrier_eV": 0.01, "interface_energy_J_per_m2": 0.19, "k_mesh": [4, 4, 1], "largest_force_eV_per_angstrom": 0.114, "relaxation_settled": true, "thickest_mixed_layer_angstrom": 0.0, "contact_atoms": 81, "contact_atoms_over_3.6_angstrom_from_the_semiconductors": 45, "structure_from_the_learned_potential": {"lattice_angstrom": [[8.027, 5.676, 0.0], [-8.027, 5.676, 0.0], [3.147, 1.241, 39.788]], "species": ["Ru", "Ru", "Ru", "Ru", "Ru", "Ru", "Ru", "Ru", "Ru", "Ta", "Ta", "Ta", "Ta", "Ta", "Ta", "Ta", "Ta", "Ta", "Ru", "Ru", "Ru", "Ru", "Ru", "Ru", "Ru", "Ru", "Ru", "Ge", "Ge", "Ge", "Ge", "Ge", "Ge", "Ge", "Ge", "Ge", "Ge", "Ge", "Ge", "Ge", "Ge", "Ge", "Ge", "Ge", "Ge", "Ge", "Ge", "Ge", "Ge", "Ge", "Ge", "Ge", "Ge", "Ge", "Ge", "Ge", "Ge", "Ge", "Ge", "Ge", "Ge", "Ge", "Ge", "Ge", "Ge", "Ge", "Ge", "Ge", "Ge", "Ge", "Ge", "Ge", "Ge", "Ge", "Ge", "Ge", "Ge", "Ge", "Ge", "Ge", "Ge", "Ge", "Ge", "Ge", "Ge", "Ge", "Ge", "Ge", "Ge", "Ge", "Ge", "Ge", "Ge", "Ge", "Ge", "Ge", "Ge", "Ge", "Ge", "Ge", "Ge", "Ge", "Ge", "Ge", "Ge", "Ge", "Ge", "Ge", "Ge", "Ge", "Ge", "Ge", "Ge", "Ge", "Ge", "Ge", "Ge", "Ge", "Ge", "Ge", "Ge", "Ge", "Ge", "Ge", "Ge", "Ge", "Ge", "Ge", "Ge", "Ge", "Ge", "Ru", "Ru", "Ru", "Ru", "Ru", "Ru", "Ru", "Ru", "Ru", "Ta", "Ta", "Ta", "Ta", "Ta", "Ta", "Ta", "Ta", "Ta", "Ru", "Ru", "Ru", "Ru", "Ru", "Ru", "Ru", "Ru", "Ru", "Ta", "Ta", "Ta", "Ta", "Ta", "Ta", "Ta", "Ta", "Ta", "Ru", "Ru", "Ru", "Ru", "Ru", "Ru", "Ru", "Ru", "Ru", "Ta", "Ta", "Ta", "Ta", "Ta", "Ta", "Ta", "Ta", "Ta"], "cartesian_positions_angstrom": [[2.054, 5.196, -16.84], [0.25, 7.876, -16.879], [-4.47, 8.064, -16.799], [-7.044, 6.41, -16.838], [6.471, 4.709, -16.839], [4.587, 7.045, -16.799], [-2.748, 5.524, -16.769], [-0.94, 3.104, -16.753], [-5.244, 3.869, -16.762], [-0.294, 5.455, -15.436], [-2.079, 7.966, -15.419], [4.17, 4.742, -15.268], [1.502, 2.895, -15.22], [2.298, 7.303, -15.254], [0.493, 9.938, -15.223], [-4.734, 5.968, -14.958], [-1.303, 1.122, -14.988], [-3.023, 3.528, -14.864], [1.919, 5.096, -13.804], [-2.255, 5.942, -13.845], [0.106, 7.653, -13.845], [-4.248, 8.343, -13.806], [-7.033, 6.4, -13.846], [-1.727, 10.067, -13.814], [4.278, 6.815, -13.766], [-0.48, 3.425, -13.766], [2.472, 9.372, -13.728], [-0.205, 5.449, -12.375], [1.572, 2.732, -12.344], [-2.069, 7.977, -12.34], [0.439, 10.074, -12.319], [2.202, 7.35, -12.313], [-3.757, 4.656, -12.305], [-2.236, 2.476, -12.291], [4.097, 4.747, -12.294], [1.951, 1.521, -10.132], [0.066, 11.273, -10.117], [6.037, 7.008, -10.097], [-4.021, 5.78, -10.102], [-2.03, 7.224, -9.963], [4.051, 5.554, -9.943], [-0.062, 5.764, -9.944], [2.052, 6.976, -9.913], [-2.019, 2.799, -8.088], [-3.999, 4.303, -8.096], [1.979, 2.819, -8.041], [0.029, 9.953, -8.04], [2.041, 8.542, -8.027], [-0.033, 4.232, -8.032], [-1.99, 8.565, -7.964], [4.002, 4.199, -7.958], [2.007, 7.095, -6.02], [-2.007, 7.095, -6.02], [6.02, 7.095, -6.02], [-6.02, 7.095, -6.02], [-4.013, 5.676, -6.02], [0.0, 0.0, -6.02], [0.0, 5.676, -6.02], [4.013, 5.676, -6.02], [-4.013, 4.257, -4.013], [0.0, 9.932, -4.013], [0.0, 4.257, -4.013], [4.013, 4.257, -4.013], [-2.007, 8.514, -4.013], [2.007, 2.838, -4.013], [2.007, 8.514, -4.013], [-2.007, 2.838, -4.013], [-2.007, 7.095, -2.007], [-6.02, 7.095, -2.007], [2.007, 7.095, -2.007], [6.02, 7.095, -2.007], [-8.027, 5.676, -2.007], [4.013, 5.676, -2.007], [-4.013, 5.676, -2.007], [0.0, 5.676, -2.007], [0.0, 9.932, 0.0], [4.013, 4.257, 0.0], [-4.013, 4.257, 0.0], [0.0, 4.257, 0.0], [2.007, 2.838, 0.0], [-2.007, 2.838, 0.0], [-2.007, 8.514, 0.0], [2.007, 8.514, 0.0], [-6.02, 7.095, 2.007], [6.02, 7.095, 2.007], [-2.007, 7.095, 2.007], [2.007, 7.095, 2.007], [4.013, 5.676, 2.007], [0.0, 5.676, 2.007], [-8.027, 5.676, 2.007], [-4.013, 5.676, 2.007], [4.013, 4.257, 4.013], [0.0, 4.257, 4.013], [0.0, 9.932, 4.013], [-4.013, 4.257, 4.013], [-2.007, 2.838, 4.013], [2.007, 8.514, 4.013], [2.007, 2.838, 4.013], [-2.007, 8.514, 4.013], [6.02, 7.095, 6.02], [2.007, 7.095, 6.02], [-6.02, 7.095, 6.02], [-2.007, 7.095, 6.02], [0.0, 5.676, 6.02], [-4.013, 5.676, 6.02], [4.013, 5.676, 6.02], [0.0, 0.0, 6.02], [-0.015, 4.197, 7.958], [2.021, 2.892, 7.962], [-4.058, 4.23, 8.033], [-1.969, 8.539, 8.03], [4.043, 4.274, 8.038], [-2.042, 2.82, 8.041], [0.014, 9.978, 8.093], [1.986, 8.468, 8.089], [-4.079, 5.784, 9.931], [-1.951, 6.968, 9.913], [1.975, 1.564, 9.969], [0.036, 5.531, 9.96], [-0.005, 0.104, 10.096], [2.016, 6.992, 10.092], [4.071, 5.584, 10.122], [-2.067, 1.506, 10.126], [1.77, 8.136, 12.284], [0.25, 10.327, 12.294], [4.427, 4.355, 12.314], [-2.426, 2.732, 12.323], [1.924, 2.328, 12.346], [0.094, 4.744, 12.324], [-4.228, 5.458, 12.349], [-1.805, 7.316, 12.319], [-4.496, 3.431, 13.733], [-1.534, 9.341, 13.716], [5.004, 6.382, 13.815], [-6.298, 5.971, 13.823], [-0.237, 2.685, 13.838], [2.262, 4.395, 13.852], [0.279, 6.794, 13.784], [-2.102, 5.097, 13.805], [-3.924, 7.662, 13.83], [1.002, 9.209, 14.832], [7.304, 5.957, 14.933], [2.727, 6.799, 14.965], [-2.503, 2.87, 15.176], [4.514, 4.233, 15.188], [-4.341, 5.508, 15.35], [-1.69, 7.259, 15.266], [1.9, 2.313, 15.503], [0.133, 4.754, 15.392], [-1.202, 9.517, 16.731], [3.201, 8.889, 16.74], [-6.771, 5.539, 16.748], [0.693, 7.125, 16.757], [5.009, 6.394, 16.807], [-0.508, 2.362, 16.811], [2.519, 4.732, 16.834], [-2.192, 5.02, 16.85], [-3.718, 7.823, 16.861], [1.024, 9.142, 18.383], [-1.556, 7.209, 18.284], [-4.5, 5.655, 18.314], [7.229, 5.982, 18.298], [4.622, 4.215, 18.362], [1.893, 2.297, 18.347], [-2.607, 2.942, 18.318], [2.79, 6.788, 18.434], [0.25, 4.596, 18.3], [3.364, 9.047, 19.843], [0.447, 6.85, 19.884], [-2.107, 5.098, 19.882], [-6.741, 5.605, 19.869], [-1.225, 9.471, 19.906], [-3.671, 7.796, 19.903], [-0.512, 2.396, 19.893], [5.055, 6.393, 19.903], [2.531, 4.615, 19.918], [1.07, 9.088, 21.499], [-1.646, 7.264, 21.488], [-4.371, 5.571, 21.308], [7.357, 5.914, 21.531], [4.518, 4.285, 21.55], [1.916, 2.302, 21.207], [-2.545, 2.918, 21.439], [2.735, 6.812, 21.506], [0.17, 4.674, 21.376]]}, "structure_relaxed_in_r2scan": {"lattice_angstrom": [[8.027, 5.676, 0.0], [-8.027, 5.676, 0.0], [3.13, 1.272, 39.743]], "species": ["Ru", "Ru", "Ru", "Ru", "Ru", "Ru", "Ru", "Ru", "Ru", "Ta", "Ta", "Ta", "Ta", "Ta", "Ta", "Ta", "Ta", "Ta", "Ru", "Ru", "Ru", "Ru", "Ru", "Ru", "Ru", "Ru", "Ru", "Ge", "Ge", "Ge", "Ge", "Ge", "Ge", "Ge", "Ge", "Ge", "Ge", "Ge", "Ge", "Ge", "Ge", "Ge", "Ge", "Ge", "Ge", "Ge", "Ge", "Ge", "Ge", "Ge", "Ge", "Ge", "Ge", "Ge", "Ge", "Ge", "Ge", "Ge", "Ge", "Ge", "Ge", "Ge", "Ge", "Ge", "Ge", "Ge", "Ge", "Ge", "Ge", "Ge", "Ge", "Ge", "Ge", "Ge", "Ge", "Ge", "Ge", "Ge", "Ge", "Ge", "Ge", "Ge", "Ge", "Ge", "Ge", "Ge", "Ge", "Ge", "Ge", "Ge", "Ge", "Ge", "Ge", "Ge", "Ge", "Ge", "Ge", "Ge", "Ge", "Ge", "Ge", "Ge", "Ge", "Ge", "Ge", "Ge", "Ge", "Ge", "Ge", "Ge", "Ge", "Ge", "Ge", "Ge", "Ge", "Ge", "Ge", "Ge", "Ge", "Ge", "Ge", "Ge", "Ge", "Ge", "Ge", "Ge", "Ge", "Ge", "Ge", "Ge", "Ge", "Ru", "Ru", "Ru", "Ru", "Ru", "Ru", "Ru", "Ru", "Ru", "Ta", "Ta", "Ta", "Ta", "Ta", "Ta", "Ta", "Ta", "Ta", "Ru", "Ru", "Ru", "Ru", "Ru", "Ru", "Ru", "Ru", "Ru", "Ta", "Ta", "Ta", "Ta", "Ta", "Ta", "Ta", "Ta", "Ta", "Ru", "Ru", "Ru", "Ru", "Ru", "Ru", "Ru", "Ru", "Ru", "Ta", "Ta", "Ta", "Ta", "Ta", "Ta", "Ta", "Ta", "Ta"], "cartesian_positions_angstrom": [[1.958, 5.144, -16.826], [0.241, 7.825, -16.86], [-4.413, 8.145, -16.814], [-7.016, 6.411, -16.832], [6.404, 4.621, -16.828], [4.563, 7.008, -16.765], [-2.753, 5.52, -16.741], [-0.849, 3.14, -16.741], [-5.244, 3.858, -16.744], [-0.309, 5.479, -15.338], [-2.062, 7.953, -15.38], [4.162, 4.765, -15.231], [1.529, 2.858, -15.177], [2.301, 7.329, -15.228], [0.48, 9.936, -15.243], [-4.724, 5.968, -14.956], [-1.312, 1.128, -15.017], [-3.019, 3.553, -14.818], [1.918, 5.114, -13.75], [-2.234, 5.991, -13.762], [0.099, 7.666, -13.75], [-4.213, 8.387, -13.771], [-7.074, 6.386, -13.9], [-1.765, 10.031, -13.774], [4.26, 6.786, -13.723], [-0.43, 3.444, -13.709], [2.416, 9.382, -13.692], [-0.197, 5.452, -12.304], [1.605, 2.751, -12.325], [-2.045, 8.016, -12.26], [0.402, 10.049, -12.315], [2.206, 7.346, -12.28], [-3.774, 4.65, -12.324], [-2.205, 2.445, -12.321], [4.055, 4.737, -12.236], [1.952, 1.512, -10.152], [0.05, 11.256, -10.137], [6.029, 7.014, -10.091], [-4.014, 5.764, -10.097], [-2.04, 7.225, -9.931], [4.054, 5.556, -9.918], [-0.059, 5.786, -9.896], [2.06, 6.979, -9.882], [-2.016, 2.801, -8.078], [-4.002, 4.298, -8.082], [1.981, 2.809, -8.043], [0.027, 9.959, -8.035], [2.038, 8.55, -8.017], [-0.028, 4.224, -8.022], [-1.99, 8.572, -7.942], [4.0, 4.194, -7.94], [2.007, 7.095, -6.02], [-2.007, 7.095, -6.02], [6.02, 7.095, -6.02], [-6.02, 7.095, -6.02], [-4.013, 5.676, -6.02], [0.0, 0.0, -6.02], [0.0, 5.676, -6.02], [4.013, 5.676, -6.02], [-4.013, 4.257, -4.013], [0.0, 9.932, -4.013], [0.0, 4.257, -4.013], [4.013, 4.257, -4.013], [-2.007, 8.514, -4.013], [2.007, 2.838, -4.013], [2.007, 8.514, -4.013], [-2.007, 2.838, -4.013], [-2.007, 7.095, -2.007], [-6.02, 7.095, -2.007], [2.007, 7.095, -2.007], [6.02, 7.095, -2.007], [-8.027, 5.676, -2.007], [4.013, 5.676, -2.007], [-4.013, 5.676, -2.007], [0.0, 5.676, -2.007], [0.0, 9.932, 0.0], [4.013, 4.257, 0.0], [-4.013, 4.257, 0.0], [0.0, 4.257, 0.0], [2.007, 2.838, 0.0], [-2.007, 2.838, 0.0], [-2.007, 8.514, 0.0], [2.007, 8.514, 0.0], [-6.02, 7.095, 2.007], [6.02, 7.095, 2.007], [-2.007, 7.095, 2.007], [2.007, 7.095, 2.007], [4.013, 5.676, 2.007], [0.0, 5.676, 2.007], [-8.027, 5.676, 2.007], [-4.013, 5.676, 2.007], [4.013, 4.257, 4.013], [0.0, 4.257, 4.013], [0.0, 9.932, 4.013], [-4.013, 4.257, 4.013], [-2.007, 2.838, 4.013], [2.007, 8.514, 4.013], [2.007, 2.838, 4.013], [-2.007, 8.514, 4.013], [6.02, 7.095, 6.02], [2.007, 7.095, 6.02], [-6.02, 7.095, 6.02], [-2.007, 7.095, 6.02], [0.0, 5.676, 6.02], [-4.013, 5.676, 6.02], [4.013, 5.676, 6.02], [0.0, 0.0, 6.02], [-0.013, 4.192, 7.938], [2.025, 2.899, 7.942], [-4.043, 4.226, 8.025], [-1.974, 8.544, 8.023], [4.043, 4.283, 8.037], [-2.033, 2.811, 8.039], [0.011, 9.972, 8.08], [1.997, 8.477, 8.075], [-4.08, 5.787, 9.905], [-1.949, 6.963, 9.884], [1.974, 1.561, 9.938], [0.044, 5.537, 9.926], [0.003, 0.098, 10.086], [2.01, 7.008, 10.081], [4.066, 5.583, 10.141], [-2.062, 1.518, 10.149], [1.789, 8.117, 12.3], [0.28, 10.332, 12.299], [4.417, 4.34, 12.3], [-2.403, 2.777, 12.307], [1.96, 2.339, 12.274], [0.056, 4.728, 12.252], [-4.224, 5.453, 12.314], [-1.789, 7.321, 12.28], [-4.469, 3.447, 13.715], [-1.552, 9.363, 13.675], [5.0, 6.412, 13.866], [-6.267, 6.019, 13.794], [-0.204, 2.709, 13.785], [2.24, 4.335, 13.805], [0.286, 6.742, 13.742], [-2.088, 5.104, 13.738], [-3.908, 7.667, 13.753], [1.0, 9.229, 14.781], [7.309, 5.994, 14.942], [2.729, 6.79, 14.964], [-2.488, 2.875, 15.158], [4.508, 4.249, 15.16], [-4.321, 5.511, 15.347], [-1.693, 7.295, 15.199], [1.925, 2.295, 15.524], [0.166, 4.719, 15.344], [-1.221, 9.514, 16.71], [3.213, 8.886, 16.722], [-6.799, 5.527, 16.718], [0.598, 7.038, 16.748], [5.01, 6.41, 16.789], [-0.503, 2.415, 16.806], [2.514, 4.706, 16.806], [-2.079, 5.11, 16.83], [-3.711, 7.795, 16.833], [0.998, 9.154, 18.293], [-1.592, 7.268, 18.31], [-4.529, 5.647, 18.303], [7.2, 6.006, 18.254], [4.62, 4.224, 18.305], [1.9, 2.268, 18.35], [-2.625, 2.973, 18.28], [2.802, 6.777, 18.339], [0.292, 4.576, 18.347], [3.322, 8.988, 19.827], [0.458, 6.898, 19.879], [-2.11, 5.118, 19.857], [-6.774, 5.587, 19.834], [-1.229, 9.495, 19.862], [-3.676, 7.803, 19.855], [-0.555, 2.428, 19.846], [5.026, 6.409, 19.88], [2.536, 4.653, 19.875], [1.032, 9.077, 21.468], [-1.674, 7.264, 21.49], [-4.422, 5.598, 21.268], [7.298, 5.989, 21.453], [4.535, 4.24, 21.47], [1.89, 2.306, 21.184], [-2.557, 2.966, 21.42], [2.708, 6.826, 21.48], [0.171, 4.671, 21.392]]}}, {"contact_face": "(100)", "contact_strains_percent": [1.9, -3.7], "area_angstrom2": 91.1, "formula": "Ge104Ru45Ta36", "electron_barrier_eV": 0.55, "hole_barrier_eV": 0.1, "interface_energy_J_per_m2": 0.42, "k_mesh": [4, 2, 1], "largest_force_eV_per_angstrom": 0.087, "relaxation_settled": true, "thickest_mixed_layer_angstrom": 0.0, "contact_atoms": 81, "contact_atoms_over_3.6_angstrom_from_the_semiconductors": 45, "structure_from_the_learned_potential": {"lattice_angstrom": [[4.013, 5.676, 0.0], [-12.04, 5.676, 0.0], [2.562, 1.149, 39.74]], "species": ["Ru", "Ru", "Ru", "Ru", "Ru", "Ru", "Ru", "Ru", "Ru", "Ta", "Ta", "Ta", "Ta", "Ta", "Ta", "Ta", "Ta", "Ta", "Ru", "Ru", "Ru", "Ru", "Ru", "Ru", "Ru", "Ru", "Ru", "Ge", "Ge", "Ge", "Ge", "Ge", "Ge", "Ge", "Ge", "Ge", "Ge", "Ge", "Ge", "Ge", "Ge", "Ge", "Ge", "Ge", "Ge", "Ge", "Ge", "Ge", "Ge", "Ge", "Ge", "Ge", "Ge", "Ge", "Ge", "Ge", "Ge", "Ge", "Ge", "Ge", "Ge", "Ge", "Ge", "Ge", "Ge", "Ge", "Ge", "Ge", "Ge", "Ge", "Ge", "Ge", "Ge", "Ge", "Ge", "Ge", "Ge", "Ge", "Ge", "Ge", "Ge", "Ge", "Ge", "Ge", "Ge", "Ge", "Ge", "Ge", "Ge", "Ge", "Ge", "Ge", "Ge", "Ge", "Ge", "Ge", "Ge", "Ge", "Ge", "Ge", "Ge", "Ge", "Ge", "Ge", "Ge", "Ge", "Ge", "Ge", "Ge", "Ge", "Ge", "Ge", "Ge", "Ge", "Ge", "Ge", "Ge", "Ge", "Ge", "Ge", "Ge", "Ge", "Ge", "Ge", "Ge", "Ge", "Ge", "Ge", "Ge", "Ge", "Ge", "Ru", "Ru", "Ru", "Ru", "Ru", "Ru", "Ru", "Ru", "Ru", "Ta", "Ta", "Ta", "Ta", "Ta", "Ta", "Ta", "Ta", "Ta", "Ru", "Ru", "Ru", "Ru", "Ru", "Ru", "Ru", "Ru", "Ru", "Ta", "Ta", "Ta", "Ta", "Ta", "Ta", "Ta", "Ta", "Ta", "Ru", "Ru", "Ru", "Ru", "Ru", "Ru", "Ru", "Ru", "Ru", "Ta", "Ta", "Ta", "Ta", "Ta", "Ta", "Ta", "Ta", "Ta"], "cartesian_positions_angstrom": [[-6.294, 10.369, -16.908], [0.224, 2.57, -16.799], [-7.757, 6.308, -16.9], [1.547, 6.935, -16.756], [-8.986, 9.13, -16.858], [-1.072, 5.443, -16.668], [-5.098, 7.574, -16.824], [-3.691, 4.002, -16.654], [-2.304, 8.38, -16.695], [-5.525, 5.422, -15.309], [3.644, 5.769, -15.394], [-8.202, 4.124, -15.381], [1.03, 4.474, -15.165], [-9.796, 7.031, -15.387], [-1.729, 3.157, -15.087], [-7.009, 8.431, -15.266], [-0.455, 7.484, -15.005], [-3.044, 6.399, -14.801], [1.756, 6.487, -13.74], [-7.738, 6.385, -13.86], [-10.348, 4.954, -13.831], [-0.928, 5.067, -13.615], [0.347, 2.224, -13.732], [-9.008, 9.241, -13.746], [-5.038, 7.867, -13.775], [-6.419, 3.606, -13.709], [-3.582, 3.646, -13.53], [-4.891, 5.535, -12.666], [-1.352, 7.427, -12.502], [3.751, 5.608, -12.375], [-9.679, 7.18, -12.382], [-8.269, 4.315, -12.305], [0.994, 4.468, -12.183], [-1.727, 2.886, -12.152], [-6.903, 8.31, -12.236], [-4.17, 5.812, -10.245], [-1.903, 6.908, -10.16], [0.249, 5.616, -10.016], [-6.253, 7.177, -10.024], [-8.045, 5.434, -9.999], [-0.039, 0.145, -9.937], [-1.947, 1.657, -9.945], [-9.944, 6.951, -9.943], [-4.082, 4.351, -8.143], [-1.962, 8.421, -8.119], [-8.046, 9.952, -8.028], [-9.998, 8.497, -8.029], [0.063, 4.252, -8.0], [-6.072, 8.52, -7.998], [-7.999, 4.134, -7.97], [-2.037, 2.983, -7.948], [-6.02, 7.095, -6.02], [-2.007, 7.095, -6.02], [-10.033, 7.095, -6.02], [-2.007, 1.419, -6.02], [-8.027, 5.676, -6.02], [-4.013, 5.676, -6.02], [0.0, 0.0, -6.02], [0.0, 5.676, -6.02], [-8.027, 4.257, -4.013], [-4.013, 4.257, -4.013], [-8.027, 9.932, -4.013], [0.0, 4.257, -4.013], [-6.02, 8.514, -4.013], [-6.02, 2.838, -4.013], [2.007, 2.838, -4.013], [-2.007, 2.838, -4.013], [-6.02, 7.095, -2.007], [-2.007, 7.095, -2.007], [-10.033, 7.095, -2.007], [-2.007, 1.419, -2.007], [-8.027, 5.676, -2.007], [-4.013, 5.676, -2.007], [0.0, 0.0, -2.007], [0.0, 5.676, -2.007], [-8.027, 4.257, 0.0], [-4.013, 4.257, 0.0], [-8.027, 9.932, 0.0], [0.0, 4.257, 0.0], [-6.02, 8.514, 0.0], [-6.02, 2.838, 0.0], [2.007, 2.838, 0.0], [-2.007, 2.838, 0.0], [-6.02, 7.095, 2.007], [-2.007, 7.095, 2.007], [-10.033, 7.095, 2.007], [-2.007, 1.419, 2.007], [-8.027, 5.676, 2.007], [-4.013, 5.676, 2.007], [0.0, 0.0, 2.007], [0.0, 5.676, 2.007], [-8.027, 4.257, 4.013], [-4.013, 4.257, 4.013], [-8.027, 9.932, 4.013], [0.0, 4.257, 4.013], [-6.02, 8.514, 4.013], [-6.02, 2.838, 4.013], [2.007, 2.838, 4.013], [-2.007, 2.838, 4.013], [-6.02, 7.095, 6.02], [-2.007, 7.095, 6.02], [-10.033, 7.095, 6.02], [-2.007, 1.419, 6.02], [-8.027, 5.676, 6.02], [-4.013, 5.676, 6.02], [0.0, 0.0, 6.02], [0.0, 5.676, 6.02], [-7.998, 4.129, 7.971], [-2.044, 2.976, 7.956], [0.055, 4.244, 7.991], [-6.072, 8.514, 8.004], [-8.046, 9.942, 8.018], [-10.002, 8.496, 8.025], [-4.085, 4.35, 8.14], [-1.962, 8.415, 8.132], [-9.939, 6.936, 9.921], [-0.047, 0.152, 9.908], [-1.964, 1.649, 9.955], [-8.043, 5.416, 10.011], [-6.264, 7.18, 10.037], [0.234, 5.605, 9.998], [-1.896, 6.912, 10.194], [-4.17, 5.828, 10.231], [-6.892, 8.3, 12.272], [0.904, 4.434, 12.169], [-1.765, 2.81, 12.205], [-8.302, 4.3, 12.316], [-9.678, 7.202, 12.346], [3.739, 5.54, 12.321], [-1.3, 7.322, 12.574], [-4.833, 5.465, 12.631], [-3.628, 3.538, 13.584], [-6.486, 3.495, 13.688], [-8.986, 9.231, 13.782], [0.32, 2.176, 13.741], [-10.328, 4.958, 13.827], [-0.992, 4.954, 13.671], [-5.049, 7.804, 13.803], [1.703, 6.403, 13.744], [-7.717, 6.386, 13.842], [-3.055, 6.321, 14.778], [-9.655, 7.11, 15.286], [3.662, 5.758, 15.225], [-0.439, 7.382, 15.119], [-5.654, 5.299, 15.192], [0.932, 4.351, 15.177], [-6.87, 8.481, 15.423], [-8.23, 4.07, 15.465], [-1.838, 3.043, 15.235], [-2.288, 8.232, 16.723], [-3.794, 4.193, 16.699], [-9.066, 9.332, 16.874], [-1.097, 5.306, 16.718], [-4.932, 7.167, 16.79], [1.64, 6.469, 16.804], [-7.764, 6.373, 16.882], [0.27, 2.296, 16.839], [-10.453, 5.169, 16.896], [-1.84, 3.176, 18.28], [-3.101, 6.189, 18.274], [-9.601, 7.24, 18.572], [0.839, 4.487, 18.348], [-0.373, 7.541, 18.266], [-5.943, 4.874, 18.157], [-6.926, 8.428, 18.466], [3.616, 5.878, 18.412], [-4.454, 9.421, 18.245], [1.522, 6.699, 19.96], [-3.822, 4.001, 19.857], [-6.507, 10.736, 19.89], [0.197, 2.389, 19.932], [-1.156, 5.355, 19.927], [-2.389, 8.235, 19.851], [-7.744, 5.936, 19.834], [-9.215, 9.563, 19.933], [-5.038, 6.958, 19.796], [-1.9, 3.144, 21.463], [-3.228, 6.193, 21.6], [-9.707, 7.107, 21.519], [0.839, 4.538, 21.481], [-0.629, 7.461, 21.678], [-5.806, 4.942, 21.303], [-7.24, 8.209, 21.243], [3.705, 5.892, 21.587], [-4.557, 9.369, 21.111]]}, "structure_relaxed_in_r2scan": {"lattice_angstrom": [[4.013, 5.676, 0.0], [-12.04, 5.676, 0.0], [2.724, 1.233, 39.659]], "species": ["Ru", "Ru", "Ru", "Ru", "Ru", "Ru", "Ru", "Ru", "Ru", "Ta", "Ta", "Ta", "Ta", "Ta", "Ta", "Ta", "Ta", "Ta", "Ru", "Ru", "Ru", "Ru", "Ru", "Ru", "Ru", "Ru", "Ru", "Ge", "Ge", "Ge", "Ge", "Ge", "Ge", "Ge", "Ge", "Ge", "Ge", "Ge", "Ge", "Ge", "Ge", "Ge", "Ge", "Ge", "Ge", "Ge", "Ge", "Ge", "Ge", "Ge", "Ge", "Ge", "Ge", "Ge", "Ge", "Ge", "Ge", "Ge", "Ge", "Ge", "Ge", "Ge", "Ge", "Ge", "Ge", "Ge", "Ge", "Ge", "Ge", "Ge", "Ge", "Ge", "Ge", "Ge", "Ge", "Ge", "Ge", "Ge", "Ge", "Ge", "Ge", "Ge", "Ge", "Ge", "Ge", "Ge", "Ge", "Ge", "Ge", "Ge", "Ge", "Ge", "Ge", "Ge", "Ge", "Ge", "Ge", "Ge", "Ge", "Ge", "Ge", "Ge", "Ge", "Ge", "Ge", "Ge", "Ge", "Ge", "Ge", "Ge", "Ge", "Ge", "Ge", "Ge", "Ge", "Ge", "Ge", "Ge", "Ge", "Ge", "Ge", "Ge", "Ge", "Ge", "Ge", "Ge", "Ge", "Ge", "Ge", "Ge", "Ge", "Ru", "Ru", "Ru", "Ru", "Ru", "Ru", "Ru", "Ru", "Ru", "Ta", "Ta", "Ta", "Ta", "Ta", "Ta", "Ta", "Ta", "Ta", "Ru", "Ru", "Ru", "Ru", "Ru", "Ru", "Ru", "Ru", "Ru", "Ta", "Ta", "Ta", "Ta", "Ta", "Ta", "Ta", "Ta", "Ta", "Ru", "Ru", "Ru", "Ru", "Ru", "Ru", "Ru", "Ru", "Ru", "Ta", "Ta", "Ta", "Ta", "Ta", "Ta", "Ta", "Ta", "Ta"], "cartesian_positions_angstrom": [[-6.344, 10.574, -16.761], [0.313, 2.24, -16.733], [-7.635, 6.184, -16.785], [1.628, 6.562, -16.743], [-9.051, 9.288, -16.728], [-1.013, 5.109, -16.706], [-5.048, 7.672, -16.758], [-3.677, 3.939, -16.69], [-2.37, 8.871, -16.728], [-5.469, 5.424, -15.284], [3.652, 5.739, -15.198], [-8.235, 4.132, -15.169], [0.937, 4.35, -15.127], [-9.661, 7.06, -15.257], [-1.815, 2.987, -15.125], [-6.967, 8.456, -15.199], [-0.556, 7.396, -15.249], [-3.01, 6.417, -15.11], [1.721, 6.358, -13.68], [-7.734, 6.433, -13.724], [-10.342, 4.95, -13.668], [-1.001, 4.957, -13.649], [0.318, 2.169, -13.646], [-9.019, 9.227, -13.605], [-5.036, 7.838, -13.694], [-6.399, 3.635, -13.633], [-3.638, 3.483, -13.579], [-4.726, 5.503, -12.692], [-1.314, 7.306, -12.669], [3.687, 5.594, -12.246], [-9.687, 7.168, -12.266], [-8.284, 4.25, -12.185], [0.914, 4.397, -12.145], [-1.731, 2.864, -12.153], [-6.926, 8.37, -12.172], [-4.151, 5.861, -10.255], [-1.88, 6.906, -10.248], [0.242, 5.582, -10.014], [-6.265, 7.197, -10.023], [-8.033, 5.429, -9.952], [-0.063, 0.177, -9.846], [-1.988, 1.66, -9.94], [-9.948, 6.926, -9.858], [-4.088, 4.367, -8.138], [-1.937, 8.403, -8.138], [-8.048, 9.937, -8.0], [-10.008, 8.507, -8.003], [0.041, 4.248, -7.984], [-6.058, 8.52, -7.987], [-7.974, 4.115, -7.95], [-2.059, 2.982, -7.946], [-6.02, 7.095, -6.02], [-2.007, 7.095, -6.02], [-10.033, 7.095, -6.02], [-2.007, 1.419, -6.02], [-8.027, 5.676, -6.02], [-4.013, 5.676, -6.02], [0.0, 0.0, -6.02], [0.0, 5.676, -6.02], [-8.027, 4.257, -4.013], [-4.013, 4.257, -4.013], [-8.027, 9.932, -4.013], [0.0, 4.257, -4.013], [-6.02, 8.514, -4.013], [-6.02, 2.838, -4.013], [2.007, 2.838, -4.013], [-2.007, 2.838, -4.013], [-6.02, 7.095, -2.007], [-2.007, 7.095, -2.007], [-10.033, 7.095, -2.007], [-2.007, 1.419, -2.007], [-8.027, 5.676, -2.007], [-4.013, 5.676, -2.007], [0.0, 0.0, -2.007], [0.0, 5.676, -2.007], [-8.027, 4.257, 0.0], [-4.013, 4.257, 0.0], [-8.027, 9.932, 0.0], [0.0, 4.257, 0.0], [-6.02, 8.514, 0.0], [-6.02, 2.838, 0.0], [2.007, 2.838, 0.0], [-2.007, 2.838, 0.0], [-6.02, 7.095, 2.007], [-2.007, 7.095, 2.007], [-10.033, 7.095, 2.007], [-2.007, 1.419, 2.007], [-8.027, 5.676, 2.007], [-4.013, 5.676, 2.007], [0.0, 0.0, 2.007], [0.0, 5.676, 2.007], [-8.027, 4.257, 4.013], [-4.013, 4.257, 4.013], [-8.027, 9.932, 4.013], [0.0, 4.257, 4.013], [-6.02, 8.514, 4.013], [-6.02, 2.838, 4.013], [2.007, 2.838, 4.013], [-2.007, 2.838, 4.013], [-6.02, 7.095, 6.02], [-2.007, 7.095, 6.02], [-10.033, 7.095, 6.02], [-2.007, 1.419, 6.02], [-8.027, 5.676, 6.02], [-4.013, 5.676, 6.02], [0.0, 0.0, 6.02], [0.0, 5.676, 6.02], [-7.973, 4.107, 7.946], [-2.061, 2.976, 7.951], [0.034, 4.247, 7.987], [-6.064, 8.521, 7.986], [-8.059, 9.93, 7.998], [-10.017, 8.502, 8.004], [-4.077, 4.371, 8.127], [-1.923, 8.408, 8.145], [-9.974, 6.909, 9.851], [-0.092, 0.161, 9.849], [-2.004, 1.663, 9.956], [-8.046, 5.425, 9.941], [-6.275, 7.195, 10.021], [0.237, 5.57, 10.024], [-1.851, 6.949, 10.295], [-4.125, 5.895, 10.208], [-6.967, 8.352, 12.164], [0.873, 4.364, 12.166], [-1.767, 2.811, 12.205], [-8.328, 4.215, 12.145], [-9.746, 7.137, 12.257], [3.638, 5.558, 12.251], [-1.142, 7.233, 12.754], [-4.67, 5.422, 12.583], [-3.621, 3.462, 13.657], [-6.441, 3.52, 13.57], [-9.048, 9.176, 13.624], [0.271, 2.093, 13.673], [-10.358, 4.88, 13.638], [-1.039, 4.872, 13.682], [-5.046, 7.786, 13.642], [1.66, 6.323, 13.714], [-7.764, 6.381, 13.694], [-2.94, 6.393, 14.939], [-9.694, 7.014, 15.207], [3.63, 5.661, 15.167], [-0.51, 7.407, 15.426], [-5.522, 5.374, 15.083], [0.893, 4.271, 15.159], [-6.951, 8.372, 15.219], [-8.243, 4.06, 15.154], [-1.902, 2.918, 15.326], [-2.362, 8.859, 16.724], [-3.716, 4.334, 16.718], [-9.028, 9.186, 16.734], [-0.992, 5.09, 16.751], [-4.935, 7.427, 16.695], [1.68, 6.334, 16.795], [-7.647, 6.151, 16.726], [0.313, 2.132, 16.77], [-10.372, 4.9, 16.726], [-1.926, 3.0, 18.359], [-2.756, 6.509, 18.167], [-9.534, 7.092, 18.368], [0.914, 4.304, 18.3], [-0.335, 7.583, 18.375], [-5.601, 5.218, 18.223], [-6.982, 8.301, 18.399], [3.704, 5.72, 18.295], [-4.437, 9.525, 18.304], [1.692, 6.389, 19.875], [-3.698, 4.386, 19.821], [-6.394, 10.672, 19.823], [0.297, 2.189, 19.848], [-0.955, 5.123, 19.85], [-2.338, 8.834, 19.811], [-7.568, 5.937, 19.806], [-9.09, 9.366, 19.846], [-4.842, 7.223, 19.783], [-1.914, 3.029, 21.392], [-2.724, 6.519, 21.308], [-9.528, 7.074, 21.288], [0.911, 4.309, 21.424], [-0.311, 7.631, 21.42], [-5.59, 5.229, 21.37], [-6.975, 8.28, 21.217], [3.711, 5.712, 21.411], [-4.423, 9.515, 21.286]]}}], "notes_on_the_results": {"notes": ["at hole barriers under 0.02 eV the Fermi level is inside r²SCAN's own valence band, whose holes may hold the barrier up", "the search could add or remove atoms at the chemical potentials given, as if from a reservoir, and the interface energy includes what that gained; had the two crystals been their only source, with pure elements left over, the same cells would give 0.58 J/m², or less if those elements reacted in turn", "the learned potential has this contact's own cell up to 4% from r²SCAN's, so its choice of cells, and the strain energy that the interface energy rests on, are less sure"]}, "run_times": ["structure search with the learned potential PET-MAD, 8 runs (150 to 229 atoms): 527 to 1,266 s each on 16 vCPUs (AMD EPYC, Intel Xeon).", "r²SCAN relaxation in our DFT code, 2 runs (185 atoms): 413 to 687 s each on 60 vCPUs (AMD EPYC, Intel Xeon).", "r²SCAN single point in our DFT code (185 atoms): 2,110 s on 60 vCPUs (Intel Xeon).", "r²SCAN single point in our DFT code (185 atoms): 211 s on 60 vCPUs (AMD EPYC)."]}